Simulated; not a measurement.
{"formula": "RbCaCuF6", "space_group": "Imma", "property": "magnetic ground state among collinear orders", "method": {"name": "r²SCAN", "program": "dft", "known_error": "On insulators without a U in our tests, it told rightly whether a magnet has a net moment or is an antiferromagnet in 124 of 135, missed measured ordered moments by 0.4 μB on average, and gave an order to 9 of 22 that really have none. Its competing phases and elements may have used any of our builds. Put on one zero, their energies agreed within 0.13 meV per atom in nine of ten, but about one magnetic run in fifty ended in another state."}, "notes": ["The moments are spins alone, and a site's is that within a sphere whose radius is about 0.4 of its atom's shortest bond.", "A label such as F3 counts that element's sites, in the structure's order."], "caution": "Some of these results are doubtful; see the notes after them.", "values": {"magnetic_order": "antiferromagnetic", "kind_of_order_is_decided_in_this_method": true, "net_moment_μB_per_formula_unit": 0.0, "site_moments_μB": {"Cu": [1.17, -1.17], "F3": [0.13, -0.13]}, "list_of_orders": [{"order": "the ground state's order (spins opposed in all of the Cu–Cu pairs at 3.60 Å and all at 6.25 Å)", "energy_meV_per_magnetic_atom": -78}, {"order": "spins opposed in all of the Cu–Cu pairs at 3.60 Å and half at 6.25 Å", "energy_meV_per_magnetic_atom": -73}, {"order": "spins opposed in all of the Cu–Cu pairs at 3.60 Å and none at 6.25 Å", "energy_meV_per_magnetic_atom": -68}, {"order": "spins opposed in half of the Cu–Cu pairs at 3.60 Å and half at 6.25 Å", "energy_meV_per_magnetic_atom": -41}, {"order": "parallel spins", "energy_meV_per_magnetic_atom": 0}]}, "structure": {"cell": {"a": 7.615, "b": 7.266, "c": 9.894}, "sites": [["Rb", "4e", 0, 0.25, 0.6511], ["Ca", "4c", 0.25, 0.25, 0.25], ["Cu", "4a", 0, 0, 0], ["F", "4e", 0, 0.25, 0.0512], ["F", "4e", 0, 0.25, 0.3609], ["F", "16j", 0.1739, 0.0245, 0.8673]], "relaxed_in": "r²SCAN", "starting_structure": "a calculated one from the Alexandria database"}, "ground_state": {"method": "r²SCAN", "program": "dft", "energy_above_hull_meV_per_atom": 19}, "notes_on_the_results": {"notes": ["By their coarse meshes of k-points, the list's energies can be several meV off.", "Spins are opposed in all of the Cu–Cu pairs at 3.63 Å. The spins form alternating (011) layers, 2.9 Å apart. The pairs that F bridges at over 140° are Cu–F–Cu at 3.63 Å (149°), all opposed.", "This is the lowest state found from ten collinear starts. The list's distances and energies, per Cu, are from rougher runs with fewer k-points, on the structure relaxed from parallel spins. With the two compared states relaxed and with the full k-points, this state lies 91 meV per Cu below parallel spins. The list leaves out further states, from −10.3 up.", "Without a U, the gap in r²SCAN of a compound with moments on an open d shell can be several times too narrow."]}}